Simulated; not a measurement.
{"formula": "Zn2NiTa2O8", "space_group": "C2/c", "property": "dielectric response", "method": {"name": "r²SCAN+U (U = 2.4 eV on Ni) finite displacements for the vibrations and the Born charges, by forces and Berry phases, and HSE06 perturbation theory for the electronic permittivity, at 0 K, in its magnetic order", "program": "dft", "known_error": "In our tests of this method on magnetic insulators in which HSE06 gave a value, most of them with a U, the electronic permittivity was typically 5% from the measured one (12 crystals, whose mean errors reached 10%), and the static one typically 7% (15, many measured at room temperature, whose mean errors reached 21%)."}, "notes": ["Perturbation theory here doesn't take r²SCAN with spin, so the electronic permittivity is HSE06's, on the same structure.", "The indices and the reflectance, at normal incidence, hold well below the gap and above the vibrations, and the polarisability is by Clausius and Mossotti's relation. A single permittivity is a mean over directions, and the single index and the reflectance follow from the mean electronic permittivity. The principal indices are listed lowest first, and the birefringence is their spread.", "Tensors have x along a and y in the plane of a and b, and a Born tensor is that of the atom at its site's listed position, with a row for each direction of the field. An element's sites are numbered in the structure's order.", "The listed frequencies are harmonic, at Γ and transverse, with each degenerate set given once. Stability away from Γ wasn't calculated.", "The values leave out spin–orbit coupling.", "The remaining notes are on the crystal's structure and ground state.", "In our tests on oxides of divalent Mn or Ni, the gap in r²SCAN with a U was mostly too narrow, by up to 1.8 eV.", "r²SCAN+U can choose the wrong magnetic order, or give one to a crystal that really has none."], "caution": "The crystal's structure or ground state is in some doubt; see the notes after the results.", "values": {"static_permittivity": 16.4, "electronic_permittivity": 4.28, "ionic_permittivity": 12.1, "refractive_index": 2.07, "principal_refractive_indices": [2.037, 2.063, 2.103], "birefringence": 0.065, "reflectance_below_the_gap": 0.121, "electronic_polarisability_Å3_per_formula_unit": 18.0, "static_permittivity_tensor": [[17.7, 0, -3.3], [0, 13.6, 0], [-3.3, 0, 17.8]], "electronic_permittivity_tensor": [[4.17, 0, -0.08], [0, 4.26, 0], [-0.08, 0, 4.4]], "born_charges_e": [{"site": "Zn", "mean": 2.34, "tensor": [[2.34, 0, 0.07], [-0.09, 2.37, 0.12], [0.03, -0.22, 2.32]]}, {"site": "Ni", "mean": 2.54, "tensor": [[2.78, 0, 0], [0, 2.57, 0], [0, 0, 2.28]]}, {"site": "Ta", "mean": 5.87, "tensor": [[5.34, 0.1, -0.31], [-0.3, 5.67, -0.27], [-0.29, 0.27, 6.59]]}, {"site": "O1", "mean": -2.24, "tensor": [[-2.31, -1.25, 0.8], [-1.19, -2.59, 0.62], [0.71, 0.5, -1.81]]}, {"site": "O2", "mean": -2.45, "tensor": [[-1.78, -0.62, -0.48], [-0.5, -2.3, 0.79], [-0.53, 0.86, -3.27]]}, {"site": "O3", "mean": -2.48, "tensor": [[-2.4, 0.36, -0.53], [0.45, -2.1, -0.43], [-0.49, -0.56, -2.94]]}, {"site": "O4", "mean": -2.31, "tensor": [[-2.58, 0.67, 0.44], [0.97, -2.34, -0.35], [0.57, -0.25, -2.03]]}], "infrared_active_frequencies_cm-1": [79, 112, 115, 118, 161, 166, 173, 178, 194, 212, 222, 235, 243, 263, 272, 291, 295, 320, 326, 337, 390, 397, 420, 442, 484, 494, 508, 527, 528, 585, 626, 640, 643, 664, 789, 800], "permittivity_that_each_adds": [0.39, 0.3, 0.41, 0.02, 0.01, 0.19, 0.08, 1.59, 0.01, 0.01, 0.04, 1.09, 0.43, 0.69, 1.33, 0.03, 0.31, 0.38, 1.1, 0.41, 0.33, 0.52, 0.41, 0.24, 0.22, 0.6, 0.13, 0.08, 0.14, 0.02, 0.02, 0.33, 0.0, 0.13, 0.06, 0.07], "other_optical_frequencies_cm-1": [67, 70, 99, 103, 125, 132, 145, 166, 168, 169, 196, 200, 223, 232, 256, 265, 281, 292, 294, 303, 319, 345, 347, 397, 398, 417, 455, 501, 508, 523, 544, 546, 553, 612, 635, 673, 726, 809, 857], "highest_polar_longitudinal_frequency_cm-1": 848}, "structure": {"cell": {"a": 18.934, "b": 5.855, "c": 5.199, "beta": 90.23}, "sites": [["Zn", "8f", 0.2194, 0.155, 0.2641], ["Ni", "4e", 0, 0.1402, 0.25], ["Ta", "8f", 0.1134, 0.339, 0.7611], ["O", "8f", 0.058, 0.121, 0.914], ["O", "8f", 0.068, 0.3843, 0.4229], ["O", "8f", 0.1785, 0.3992, 0.06], ["O", "8f", 0.1926, 0.1456, 0.634]], "relaxed_in": "r²SCAN+U (U = 2.4 eV on Ni)", "starting_structure": "a calculated one from the Materials Project"}, "ground_state": {"method": "r²SCAN+U", "program": "dft", "energy_above_hull_meV_per_atom": 9, "magnetic_order": "ferromagnetic", "kind_of_order_is_decided_in_this_method": false}, "notes_on_the_results": {"notes": ["Of the 12.1 that the ions add to the mean permittivity, 1.59 comes from the vibration at 178 cm⁻¹ (kinetic energy 30% Ni, 25% Ta, 24% O and 21% Zn), 1.33 from that at 272 cm⁻¹ (53% O, 25% Ta and 17% Zn) and 1.10 from that at 326 cm⁻¹ (75% O and 18% Ni). The lowest vibration that adds 0.1 or more is at 79 cm⁻¹ (50% Zn and 45% Ta), and adds 0.39. The polar vibrations' mean frequency, weighted by what each adds and taken over inverse squares, is 212 cm⁻¹.", "The lowest optical vibration's kinetic energy is 68% Ta, 17% Zn and 15% O, and the highest one's 95% O.", "The structure's symmetry forbids piezoelectricity.", "For comparison, the crystal was relaxed again and calculated wholly in PBEsol, with a U of 6.2 eV on Ni. Its volume there is 0.3% smaller. Its gap on the k-mesh is then 3.35 eV. That gives a mean electronic permittivity of 4.95 and a static one of 17.4, with the lowest vibration at 64 cm⁻¹. That relaxation, and any run in PBEsol with phonons or Berry phases, count in this record's times, but not in its values.", "The remaining notes are on the crystal's structure and ground state.", "The magnetic order is undecided, since the lowest states are too close to rank with confidence.", "The gap depends on the order: in r²SCAN+U and on the same k-points, another state, with opposed spins and no net moment, has a gap that is 0.17 eV wider."]}, "run_times": {"this_property": ["r²SCAN+U finite-difference Γ-point phonons with their ground state (26 atoms, 36 k-points, spin-polarised): 6.0 min on 16 vCPUs (AMD EPYC).", "r²SCAN+U single point with Berry-phase polarisation, 40 runs (26 atoms, 80 k-points, spin-polarised): 13 to 85 s each on 16 vCPUs, summing to 25 min.", "HSE06 single point (26 atoms, 15 k-points, spin-polarised): 30 s on 16 vCPUs (AMD EPYC).", "HSE06 DFPT permittivity and Born charges with their ground state (26 atoms, 15 k-points, further k-points of its own for the field's response, spin-polarised): 6.8 min on 32 vCPUs (Intel Xeon).", "PBEsol+U single point (26 atoms, 36 k-points, spin-polarised): 22 s on 4 vCPUs (AMD EPYC).", "PBEsol+U single point (26 atoms, 128 k-points, spin-polarised): 15 s on 16 vCPUs (AMD EPYC).", "PBEsol+U relaxation (26 atoms, 36 k-points, spin-polarised, 6 steps): 40 s on 4 vCPUs (Intel Xeon 6975P-C).", "PBEsol+U single point with band energies (26 atoms, 128 k-points, bands at 62 k-points, spin-polarised): 4 s on one H100 GPU.", "PBEsol+U single point with band energies (26 atoms, 128 k-points, bands at 21 k-points, spin-polarised): 15 s on 16 vCPUs (AMD EPYC).", "PBEsol+U DFPT Γ-point phonons, permittivity and Born charges with their ground state (26 atoms, 36 k-points, further k-points of its own for the field's response, spin-polarised): 1.9 min on 16 vCPUs (AMD EPYC).", "Together these used 13 vCPU-hours and 4 s of an H100."]}}